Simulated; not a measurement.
{"formula": "Cs2Cu3SnF12", "space_group": "P2_1/c", "property": "Mössbauer parameters", "of": {"nucleus": "119Sn"}, "method": {"name": "r²SCAN", "program": "dft", "known_error": "In our tests its isomer shifts missed 27 measured ones by 0.12 mm/s on average, and its splittings were typically a quarter off, and too large for tin(II)."}, "notes": ["The parameters are for atoms at rest. Velocities are for the γ ray of 23.87 keV. They are calculated without the U, on the structure and in the magnetic order that r²SCAN+U gave. The splitting has the sign of eQVzz, for the excited level's tabulated quadrupole moment Q of −132 mb (Stone, IAEA, INDC(NDS)-0833, 2021).", "The hyperfine field rests on the calculated magnetic order, leaves out its orbital and dipolar parts, and isn't given as a value. At Sb in Pd₂MnSb it was 15% too large (Phys. Rev. C 13, OSTI 7362589).", "The isomer shift is against CaSnO₃ or SnO₂, from the density at the nucleus by a straight line that is fitted to the measured shifts of 27 sites. How well it ranks similar crystals hasn't been tested.", "Spin–orbit coupling is left out, which can move the gradients at and beside Sn. In our tests it moved some heavy elements' by next to nothing, and Bi's in Bi₂Se₃ by over half.", "The gradients are those of the magnetic state, whose order, uneven filling of the orbitals or slight distortion can give a site a gradient or an asymmetry that the structure's symmetry forbids.", "The remaining notes are on the crystal's structure and ground state.", "A non-collinear magnetic order, of which none was calculated, may be lower.", "In our tests on five chlorides and bromides, the gap in r²SCAN with a U was up to 1.5 eV too narrow. We have tested no fluoride, whose gap may be several eV too narrow.", "r²SCAN+U can choose the wrong magnetic order, or give one to a crystal that really has none."], "caution": "The crystal's structure or ground state is in some doubt; see the notes after the results.", "values": {"sites": {"Sn": {"isomer_shift_mm_per_s": -0.22, "quadrupole_splitting_mm_per_s": -0.19, "Vzz_1e21_V_per_m2": 2.23, "asymmetry": 0.25, "Vzz_axis": "at 52° to its shortest bond (to F)", "contact_hyperfine_field_T": null}}}, "structure": {"cell": {"a": 7.915, "b": 7.095, "c": 12.308, "beta": 121.62}, "sites": [["Cs", "4e", 0.3239, 0.002, 0.6092], ["Cu", "2a", 0, 0, 0], ["Cu", "4e", 0.0105, 0.2299, 0.257], ["Sn", "2b", 0.5, 0, 0], ["F", "4e", 0.026, 0.7101, 0.6052], ["F", "4e", 0.0529, 0.524, 0.815], ["F", "4e", 0.0836, 0.1757, 0.1355], ["F", "4e", 0.3325, 0.5421, 0.5729], ["F", "4e", 0.3299, 0.6655, 0.3536], ["F", "4e", 0.3481, 0.2258, 0.9054]], "relaxed_in": "r²SCAN+U (U = 3 eV on Cu)", "starting_structure": "a calculated one from the Materials Project"}, "ground_state": {"method": "r²SCAN+U", "program": "dft", "energy_above_hull_meV_per_atom": 0, "magnetic_order": "antiferromagnetic"}, "notes_on_the_results": {"notes": ["At Sn the calculation gives a contact hyperfine field of size 1.4 T.", "By Löwdin's projections, Sn's valence shell holds 0.72 s and 1.24 p electrons, of which the p orbital along the axis of Vzz holds 0.41 electrons, and the two across it 0.41 each on average. These counts move charge from anions to cations, so they compare only between sites with like neighbours, and to about 0.03 electron. In our tests an imbalance of under 0.2 electron followed the gradient poorly. In a few test crystals an s electron was worth about +3.6 mm/s of shift, and a p electron −0.4.", "The remaining notes are on the crystal's structure and ground state.", "The electrons with a U may settle in several states, and this is the lowest that a search found in this cell."]}, "run_times": {"this_property": ["r²SCAN single point, 3 runs (36 atoms, spin-polarised): from 54 s (18 k-points) to 2.0 min (72 k-points) on 16 vCPUs (AMD EPYC), summing to 4.8 min.", "r²SCAN single point with electric field gradients (36 atoms, 72 k-points, spin-polarised): 72 s on 16 vCPUs (AMD EPYC).", "Together these used 95 vCPU-minutes."]}}